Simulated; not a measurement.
{"formula": "Y2Pd2O7", "space_group": "Fd-3m", "property": "lattice thermal conductivity", "of": {"temperature_K": 300}, "method": {"name": "the phonons' Boltzmann equation with three-phonon, four-phonon and isotope scattering, and wave-like tunnelling between branches, on forces from r²SCAN", "program": "The DFT code, phono3py 4.13 and FourPhonon 1.3, with our own scripts for the force constants", "known_error": "In our test of r²SCAN near 300 K on 44 crystals that are bonded in three dimensions, it lay typically 13% above single crystals' measured values and 50% above polycrystals', and one in ten was off by a factor of 2."}, "notes": ["The conductivity is a mean over directions, for the perfect lattice as it is at 0 K, whether or not that survives to this temperature.", "The force constants were fitted to the forces in 32 randomly displaced supercells, with Born charges found by perturbation theory with r²SCAN.", "The strongest bonds set the cubic forces' share, which says little of a loosely held atom.", "The carriers' medians are weighted by the heat that each mode carries, and that of the free path needn't be the product of the other two. These medians follow whichever modes still carry the heat, so more scattering can raise them.", "Branches are counted from the lowest at each wavevector.", "The phonons' mesh has 343 wavevectors, and a listed mode's share of the heat is that of all its equivalent wavevectors together. The modes nearest Γ also stand for the longer waves that the mesh misses, so their shares, and those of the lowest frequencies, depend on the mesh.", "Tunnelling between branches is in the conductivity, and is left out of the shares of the heat and of the medians.", "The crystal is taken as perfectly ordered, and any mixing of its elements on one kind of site, as in a solid solution, would usually lower the conductivity, and greatly if their masses differ widely.", "Wavevectors q are in the reciprocal axes of the conventional cell.", "The remaining notes are on the crystal's structure and ground state.", "In our tests on compounds of Rh, Ir, Pd, Pt or Au with oxygen or a halogen, the gap in r²SCAN was typically 30 to 50% narrower than HSE06's, which may itself be too wide."], "structure": {"origin_choice": 2, "cell": {"a": 10.141}, "sites": [["Y", "16c", 0, 0, 0], ["Pd", "16d", 0.5, 0.5, 0.5], ["O", "8a", 0.125, 0.125, 0.125], ["O", "48f", 0.4118, 0.125, 0.125]], "relaxed_in": "r²SCAN", "starting_structure": "a calculated one from the Alexandria database"}, "values": {"conductivity_W_per_m_K": 15, "isotopically_pure_conductivity_W_per_m_K": 15, "conductivity_in_100_nm_grains_W_per_m_K": 6.5, "frequency_below_which_heat_is_carried_in_100_nm_grains_cm-1": {"50%": 93, "90%": 258}, "percent_of_heat_by_the_lowest_three_branches_in_100_nm_grains": 57, "lattice_thermal_diffusivity_mm2_per_s": 5.6, "isochoric_heat_capacity_MJ_per_m3_K": 2.62, "heat_carriers": {"median_free_path_nm": 140, "median_speed_km_per_s": 3.8, "median_lifetime_ps": 41, "percent_of_heat_capacity_that_carries_half_the_heat": 0.41}, "frequency_below_which_heat_is_carried_cm-1": {"50%": 61, "90%": 167}, "percent_of_heat_by_frequency_cm-1": {"0 to 50": 28, "50 to 75": 37, "75 to 100": 12, "100 to 125": 3, "125 to 150": 6, "150 to 175": 3, "175 to 200": 2, "200 to 225": 1, "225 to 250": 1, "over 250": 5}, "percent_of_heat_by_branch": {"1": 32, "2": 24, "3": 23, "4": 0, "5": 1, "6": 3, "7 to 66": 17}, "modes_that_carry_the_most_heat": [{"branch": 3, "at": "q = (1/7, 1/7, 1/7)", "equivalent_wavevectors": 8, "frequency_cm-1": 59, "speed_km_per_s": 7.1, "lifetime_ps": 46, "percent_of_heat": 11.0}, {"branch": 3, "at": "q = (2/7, 0, 0)", "equivalent_wavevectors": 6, "frequency_cm-1": 66, "speed_km_per_s": 6.9, "lifetime_ps": 58, "percent_of_heat": 9.0}, {"branch": 2, "at": "q = (1/7, 1/7, 1/7)", "equivalent_wavevectors": 8, "frequency_cm-1": 32, "speed_km_per_s": 3.8, "lifetime_ps": 110, "percent_of_heat": 7.8}, {"branch": 1, "at": "q = (1/7, 1/7, 1/7)", "equivalent_wavevectors": 8, "frequency_cm-1": 32, "speed_km_per_s": 3.8, "lifetime_ps": 110, "percent_of_heat": 7.8}, {"branch": 1, "at": "q = (2/7, 2/7, 0)", "equivalent_wavevectors": 12, "frequency_cm-1": 49, "speed_km_per_s": 3.5, "lifetime_ps": 100, "percent_of_heat": 7.0}, {"branch": 1, "at": "q = (3/7, 1/7, 1/7)", "equivalent_wavevectors": 24, "frequency_cm-1": 60, "speed_km_per_s": 3.6, "lifetime_ps": 37, "percent_of_heat": 4.8}, {"branch": 2, "at": "q = (3/7, 1/7, 1/7)", "equivalent_wavevectors": 24, "frequency_cm-1": 61, "speed_km_per_s": 3.6, "lifetime_ps": 29, "percent_of_heat": 3.7}, {"branch": 2, "at": "q = (2/7, 0, 0)", "equivalent_wavevectors": 6, "frequency_cm-1": 38, "speed_km_per_s": 4.0, "lifetime_ps": 55, "percent_of_heat": 2.9}], "heat_capacity_weighted_anharmonic_linewidth_percent_of_frequency": 1.5, "cubic_forces_at_classical_thermal_displacements_percent_of_harmonic": 13, "four_phonon_percent_of_heat_carrying_phonons_scattering": 4, "tunnelling_percent_of_conductivity": 3}, "ground_state": {"method": "r²SCAN", "program": "dft", "energy_above_hull_meV_per_atom": 0, "magnetic_order": "none"}, "notes_on_the_results": {"notes": ["The conductivity would be 4% higher without four-phonon scattering, and unchanged in the relaxation-time approximation.", "Our own correction for the longest sound waves, which phono3py's mesh samples poorly, gives 20% of the conductivity.", "The grains' walls are taken to scatter every phonon. The conductivity in grains includes 0.47 W/(m K) of tunnelling, which was calculated again with the walls' scattering added to the modes' widths.", "Tunnelling isn't calculated again for the mean values without four-phonon scattering and with one isotope of each element, but is held at 0.47 W/(m K).", "By the fitted force constants, the lowest optical mode at Γ is 99 cm⁻¹, with 97% of its kinetic energy on Y; and the lowest mode of the waves that double the cell, at L, is 90 cm⁻¹, moving the atoms mostly across the wavevector, with 73% of its kinetic energy on Y, 13% on O and 13% on Pd. A mode can be low because its atoms are heavy, so these shares needn't show which atom is held most loosely.", "A separate calculation of its harmonic spectrum, by frozen waves, found no imaginary mode at its own wavevectors."]}, "run_times": {"this_property": ["Drawing of randomly displaced supercells: 1 s on 4 vCPUs (AMD EPYC).", "r²SCAN single point, 36 runs: from 12 s (66 atoms, 9 k-points) to 39 s (110 atoms, 12 k-points) on 16 vCPUs (AMD EPYC), summing to 15 min.", "r²SCAN DFPT permittivity and Born charges with their ground state (22 atoms, 4×4×4 k-mesh, further k-points of its own for the field's response): 17 s on 16 vCPUs (AMD EPYC).", "phono3py and FourPhonon, phonon Boltzmann transport with three-phonon scattering and randomly sampled four-phonon processes, after a fit of force constants to given forces (22 atoms, 343 three-phonon q-points): 77 s on 16 vCPUs (AMD EPYC).", "Together these used 4.4 vCPU-hours."]}}